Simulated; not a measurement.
{"formula": "NaSn2VBr8", "space_group": "P2/m", "property": "Bader charges", "method": {"name": "r²SCAN+U+rVV10 (U = 1 eV on V), with Bader's analysis of the density", "program": "our DFT code", "known_error": "In our tests on over 100 crystals, our DFT code's and VASP's mean charges of an element differed by 0.01 e in the median, and by about 0.3 e at most, in perchlorates, where our DFT code's match a calculation with all the electrons."}, "notes": ["A Bader charge is not an oxidation state: in a salt it's usually smaller, and in an alloy it also counts how the atoms share the space.", "Our own script averages the atoms' charges, and gives any maximum of the density on a bond between two like atoms of a non-metal or metalloid to those atoms.", "The values leave out spin–orbit coupling.", "The remaining notes are on the crystal's structure and ground state.", "In our tests on five chlorides and bromides, the gap in r²SCAN with a U was up to 1.5 eV too narrow.", "r²SCAN+U+rVV10 can choose the wrong magnetic order, or give one to a crystal that really has none."], "values": {"mean_charges_e": {"Na": 0.87, "Sn": 1.21, "V": 1.63, "Br": -0.62}, "mean_basin_volumes_Å3": {"Na": 9.5, "Sn": 23.5, "V": 10.5, "Br": 37.3}}, "structure": {"cell": {"a": 6.479, "b": 8.123, "c": 6.975, "beta": 92.6}, "sites": [["Na", "1a", 0, 0, 0], ["Sn", "2l", 0.5, 0.2609, 0.5], ["V", "1b", 0, 0.5, 0], ["Br", "2m", 0.266, 0, 0.6475], ["Br", "2n", 0.1938, 0.5, 0.695], ["Br", "4o", 0.2411, 0.2717, 0.1372]], "relaxed_in": "r²SCAN+U+rVV10 (U = 1 eV on V)", "starting_structure": "a calculated one from the Alexandria database"}, "ground_state": {"method": "r²SCAN+U+rVV10", "program": "our DFT code", "energy_above_hull_meV_per_atom": 67, "magnetic_order": "antiferromagnetic"}, "run_times": {"this_property": ["Our DFT code, r²SCAN+U+rVV10 single point with Bader charges (24 atoms, 54 k-points, spin-polarised): 70 s on 16 vCPUs (Intel Xeon)."]}}